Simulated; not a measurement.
{"formula": "Ca3RhCu3", "space_group": "C2/m", "property": "relaxed structure and formation energy", "method": {"name": "r²SCAN", "program": "dft", "known_error": "On alloys and other crystals with few anions or none in our tests, it missed measured formation enthalpies by 0.05 eV per atom and volumes by 1.5% on average. Its competing phases and elements may have used any of our builds. Put on one zero, their energies agreed within 0.13 meV per atom in nine of ten, but about one magnetic run in fifty ended in another state."}, "notes": ["A learned potential took the relaxation's first steps, and DFT finished it. No distortion of lower symmetry was looked for, except any that an order of spins or orbitals brings, so the crystal may be unstable against one.", "The hull is built from a list of measured and predicted phases of these elements, in the same method. Most of those were relaxed by a learned potential and then loosely by DFT, which in a few left the potential's cell as it was.", "In our tests the cohesive energies of 22 transition metals missed by 0.4 eV per atom on average, and a compound carries its elements' errors in proportion.", "The states at the Fermi level are averaged over about 0.1 eV.", "A label such as Ca1 counts that element's sites, in the structure's order.", "The formation energy is relative to fcc Ca, fcc Rh and fcc Cu.", "Our list of phases has no other structure of this formula, so none was compared."], "values": {"formation_energy_eV_per_atom": -0.162, "energy_above_hull_meV_per_atom": 72, "cohesive_energy_eV_per_atom": 3.5, "band_gap_eV": 0.0, "states_at_fermi_level_per_eV_per_atom": 0.39, "unenhanced_sommerfeld_coefficient_mJ_per_K2_per_mol_of_atoms": 0.93, "density_g_per_cm3": 4.62, "volume_Å3_per_atom": 21.26, "magnetic_order": "none", "dimensions_of_bonding": 3, "is_polar": false, "nearest_neighbours_Å": {"Cu–Cu": 2.4, "Rh–Cu": 2.45, "Ca–Cu": 2.92}, "neighbours": {"Ca1": "7 Cu at 2.92 to 3.19 Å, 4 Rh (2 at 2.97, 1 at 3.07 and 1 at 3.15 Å) and 4 Ca (1 at 3.56, 1 at 3.61 and 2 at 3.65 Å)", "Ca2": "7 Cu at 2.97 to 3.14 Å and 6 Ca at 3.67 to 3.77 Å", "Ca3": "6 Cu at 2.96 to 3.22 Å, 2 Rh at 3.08 Å and 6 Ca at 3.61 to 3.77 Å", "Rh": "4 Cu (1 at 2.45, 2 at 2.50 and 1 at 2.75 Å) and 6 Ca at 2.97 to 3.15 Å", "Cu1": "3 Rh (2 at 2.50 and 1 at 2.75 Å), 1 Cu at 2.58 Å and 6 Ca at 2.92 to 3.19 Å", "Cu2": "2 Cu at 2.40 and 2.41 Å (122° apart) and 7 Ca at 2.97 to 3.22 Å", "Cu3": "1 Cu at 2.41 Å, 1 Rh at 2.45 Å (Cu–Cu–Rh 123°) and 7 Ca at 2.96 to 3.18 Å"}, "shortest_distances_of_other_pairs_Å": {"Rh–Rh": 3.78}, "lowest_mixture_of_other_formulas": [{"formula": "Ca2RhCu3", "space_group": "R-3m", "share_of_atoms": 0.643, "formation_energy_eV_per_atom": -0.259, "structure_is_from": "Alexandria"}, {"formula": "CaCu", "space_group": "P2_1/m", "share_of_atoms": 0.214, "formation_energy_eV_per_atom": -0.108, "structure_is_from": "the Materials Project"}, {"formula": "Ca3Rh", "space_group": "Pnma", "share_of_atoms": 0.143, "formation_energy_eV_per_atom": -0.305, "structure_is_by_analogy": true}], "energy_above_that_mixture_meV_per_atom": 72}, "structure": {"cell": {"a": 10.287, "b": 4.252, "c": 14.503, "beta": 110.19}, "sites": [["Ca", "4i", 0.044, 0, 0.3915], ["Ca", "4i", 0.1056, 0, 0.9207], ["Ca", "4i", 0.2614, 0, 0.242], ["Rh", "4i", 0.2546, 0, 0.6089], ["Cu", "4i", 0.3667, 0, 0.4622], ["Cu", "4i", 0.4056, 0, 0.923], ["Cu", "4i", 0.4435, 0, 0.768]], "relaxed_in": "r²SCAN", "before_relaxation": {"source": "a calculated one from the Alexandria database", "space_group": "C2/m", "cell": {"a": 10.401, "b": 4.278, "c": 14.58, "beta": 110.02}, "sites": [["Ca", "4i", 0.0433, 0, 0.391], ["Ca", "4i", 0.1056, 0, 0.9211], ["Ca", "4i", 0.259, 0, 0.2416], ["Rh", "4i", 0.2552, 0, 0.6104], ["Cu", "4i", 0.3676, 0, 0.4623], ["Cu", "4i", 0.4028, 0, 0.9231], ["Cu", "4i", 0.4492, 0, 0.7687]]}}, "notes_on_the_results": {"notes": ["No lower state came from starting with parallel or opposed spins."]}, "run_times": {"relaxation_and_ground_state": ["The learned potential PET-MAD, first guess at the structure, which DFT may not use (14 atoms): 10 s on 4 vCPUs (AMD EPYC).", "r²SCAN single point, 3 runs (14 atoms): from 29 s to 41 s (both of those: 120 k-points, light settings) on 4 vCPUs (Intel Xeon), summing to 1.7 min.", "r²SCAN single point, 9 runs: from 17 s (14 atoms, 120 k-points, spin-polarised, light settings) to 69 s (28 atoms, 60 k-points, spin-polarised, light settings) on 16 vCPUs (Intel Xeon), summing to 5.7 min.", "r²SCAN relaxation (14 atoms, 144 k-points, 5 steps): 26 s on 16 vCPUs (Intel Xeon).", "r²SCAN single point with band energies (14 atoms, 144 k-points, bands at 236 k-points): 39 s on 16 vCPUs (Intel Xeon).", "Together these used 1.9 vCPU-hours."]}}